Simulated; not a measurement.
{"formula": "Ag2HgSiSe2S2", "space_group": "C2", "property": "band gap under pressure", "method": {"name": "r²SCAN, from cells of slightly less and more volume with the shape and atoms relaxed, at 0 K", "program": "dft", "known_error": "In our tests of r²SCAN on nine mostly stiff crystals without moments, the gap's dE/d ln V was on average 1.0 eV from the measured one and its dE/dP 7 meV per GPa, though a soft crystal's error per GPa can be many times that."}, "notes": ["The slopes leave out spin–orbit coupling, which can change them.", "The remaining notes are on the crystal's structure and ground state.", "r²SCAN puts Cu's and Ag's filled d levels too high, so such a compound's gap is typically 0.6 to 1.1 eV too narrow, and can close."], "caution": "Some of these results are doubtful; see the notes after them.", "values": {"gap_slope_with_pressure_meV_per_GPa": null, "gap_slope_with_log_volume_eV": null, "least_direct_gap_slope_with_log_volume_eV": null, "hydrostatic_bulk_modulus_GPa": 48.2}, "structure": {"cell": {"a": 13.01, "b": 5.686, "c": 5.719, "beta": 115.34}, "sites": [["Ag", "4c", 0.2474, 0, 0.2932], ["Hg", "2a", 0, 0.567, 0], ["Si", "2b", 0, 0.0476, 0.5], ["Se", "4c", 0.1254, 0.8135, 0.8263], ["S", "4c", 0.1044, 0.2489, 0.3724]], "relaxed_in": "r²SCAN", "starting_structure": "a calculated one from the Open Quantum Materials Database"}, "ground_state": {"method": "r²SCAN", "program": "dft", "energy_above_hull_meV_per_atom": 37, "band_gap_eV": 0.65, "band_gap_with_spin_orbit_eV": 0.62, "magnetic_order": "none"}, "notes_on_the_results": {"notes": ["With 2% less and more volume (steps of 0.02 in ln V), and the shape and atoms relaxed, the pressure changes by +0.96 and −0.97 GPa, which is a bulk modulus of 48.2 GPa. Each 1% of volume changes a by 0.40%, b by 0.37% and c by 0.23%, and the angles too.", "The r²SCAN gap changes by +107 meV when squeezed and by −82 meV when stretched. Those make no single slope. The squeezed side alone gives a dE/d ln V of −5.35 eV and the stretched side −4.11, and neither counts as a result.", "The least direct gap changes by +96 meV when squeezed and by −78 meV when stretched. Those make no single slope. The squeezed side alone gives a dE/d ln V of −4.82 eV and the stretched side −3.90, and neither counts as a result."]}, "run_times": {"this_property": ["r²SCAN relaxation in a fixed cell, 9 runs (8 atoms, 200 k-points): from 13 s (3 steps) to 26 s (5 steps) on 16 vCPUs (AMD EPYC), summing to 3.1 min.", "r²SCAN single point with band energies, 3 runs (8 atoms, 128 k-points, bands at 50 k-points): 20 to 23 s each on 4 vCPUs (AMD EPYC), summing to 64 s.", "Together these used 55 vCPU-minutes."]}}